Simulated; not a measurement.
{"title": "Ordered monolayers of R–OH (R = 1H,1H,2H,2H-perfluorodecyl) on bare monoclinic WO₃(001)", "method": "Plane-wave PAW DFT in VASP 6.6.1, at 0 K with no vibrations. rev-vdW-DF2 relaxed the structures, and r²SCAN+rVV10, optB88-vdW and BEEF-vdW are single points on those. The three vdW-DFs use VASP's recommended PAW datasets at 500 eV, and r²SCAN+rVV10 harder ones at 600 eV. The single points have real-space projectors, a dipole correction and on a metal a finer mesh of k-points than the relaxations. Smearing is Gaussian, of 0.15 eV on a metal and otherwise 0.03, and energies are extrapolated to none. At each density, rigid molecules with extended chains were packed from random starts, the learned potential PET-MAD-S with D3 relaxed and varied the best of those, and DFT relaxed the lowest few. The free molecule is the lowest of up to four conformers, with its chain extended. A second search on the potential began from the lowest arrangements of the heads and their protons that it had found with ethyl tails.", "known_errors": "This kind of calculation missed our marks against measured monolayers, each of which was compared at its measured density, or else at the one with the lowest energy per molecule. For 33 layers the change of work function was off by 0.5 to 0.6 eV (69 to 87%, by the functional), mostly too negative, which is about as poor as guessing one value. Only 8 of those were measured from a clean face, and there rev-vdW-DF2 was off by 0.4 eV (56%). The tilts of 22 were off by 23° (109%), mostly too large. The thicknesses of 13 were off by 18%, and the densities of 18 by 19%, both mostly too small. The energies are unchecked. A second, harder search of 55 random layers found a packing over 0.1 eV lower for 3 of them, by up to 0.3 eV (16%). It moved their changes of work function, which depend strongly on the packing, by about 0.14 eV (12%) on average, and by up to 1.6 eV. Finer k-points moved 16 layers' energies by at most 0.02 eV (0.3% on average). The layer is a perfect crystal with at most three molecules in its cell, on a flat face. So small a cell can space the heads unevenly, which overstates a layer's crowding. A real layer has disordered chains, domains and pinholes, and may rebuild the face, as thiolates do on Cu, Ag and Au by binding adatoms. The search started from the stated form of the head, with acidic protons free to move, so another form may be lower. No barrier to forming the layer, or to its falling apart, was calculated. The energies leave out the entropy that a gas loses on binding, and any solvent, so they don't by themselves say which density forms. ", "face": {"name": "bare monoclinic WO₃(001)", "made": "The slab was cut from the bulk crystal, with 4 layers of octahedra, of which the lowest 2 are held. Half of the outer W keep their upright O. Its back is bare and relaxed. It keeps the lattice constants of r²SCAN+rVV10, and was relaxed again in each layer's own cell.", "caveat": "The crystal's relaxed lattice is up to 2.5% from the measured one (Acta Cryst. B 25, 1420), and the slab's W planes lie 3 to 4% further apart than in that relaxed crystal."}, "molecule": {"formula": "C₁₀H₅F₁₇O", "smiles": "OCCC(F)(F)C(F)(F)C(F)(F)C(F)(F)C(F)(F)C(F)(F)C(F)(F)C(F)(F)F", "R": "1H,1H,2H,2H-perfluorodecyl"}, "equation": "R–OH → RO* + H*", "notation": "* marks what is on the face, and a negative energy is downhill from the clean face and the gas. The H* is on one of the face's anions. A tilt is from the face's normal, and the thickness runs from the clean face's highest atom to each molecule's highest, both other than H, and is averaged over the cell's molecules. The change of work function is that of the vacuum level over the face, against that under the slab. It leaves out band bending.", "layers": [{"molecules_per_nm²": 3.69, "area_per_molecule_Å²": 27.1, "molecules_in_the_cell": 2, "k_points": "2×2", "energy_of_the_equation_per_molecule_eV": {"rev-vdW-DF2": -1.87, "r²SCAN+rVV10": -2.09, "optB88-vdW": -2.43, "BEEF-vdW": -1.72}, "energy_per_area_in_rev-vdW-DF2_eV_per_nm²": -6.9, "change_of_work_function_eV": {"rev-vdW-DF2": -0.4, "r²SCAN+rVV10": -0.39, "optB88-vdW": -0.4, "BEEF-vdW": -0.36}, "tilt_of_each_tail_degrees": [20, 20], "thickness_Å": 12.8, "gauche_bonds_within_the_cell's_tails": 0, "each_molecule's_bonds_to_the_face_Å": ["O–W 2.28", "O–W 2.27"], "packings_relaxed_with_the_potential": 435, "DFT's_other_packings_above_it_eV_per_molecule": [0.02, 0.04], "doubts": ["Some of these results are doubtful; see the notes after them."], "notes_on_the_results": {"doubts": ["Protons moved as it relaxed. In each cell the molecules have given none to the face, where by the equation they give 2. The values are of the relaxed structure."]}}, {"molecules_per_nm²": 1.84, "area_per_molecule_Å²": 54.2, "molecules_in_the_cell": 1, "k_points": "2×2", "energy_of_the_equation_per_molecule_eV": {"rev-vdW-DF2": -1.85, "r²SCAN+rVV10": -2.11, "optB88-vdW": -2.39, "BEEF-vdW": -1.59}, "energy_per_area_in_rev-vdW-DF2_eV_per_nm²": -3.4, "change_of_work_function_eV": {"rev-vdW-DF2": -0.43, "r²SCAN+rVV10": -0.42, "optB88-vdW": -0.43, "BEEF-vdW": -0.41}, "tilt_of_each_tail_degrees": [63], "thickness_Å": 7.5, "gauche_bonds_within_the_cell's_tails": 0, "each_molecule's_bonds_to_the_face_Å": ["O–W 2.31"], "packings_relaxed_with_the_potential": 225, "DFT's_other_packings_above_it_eV_per_molecule": [0.07, 0.08], "doubts": ["Some of these results are doubtful; see the notes after them."], "notes_on_the_results": {"doubts": ["Protons moved as it relaxed. In each cell the molecules have given none to the face, where by the equation they give 1. The values are of the relaxed structure."]}}], "between_the_densities": {"molecules_per_nm²_with_the_lowest_energy_per_molecule": {"rev-vdW-DF2": 3.69, "r²SCAN+rVV10": 1.84, "optB88-vdW": 3.69, "BEEF-vdW": 3.69}, "one_density_is_within_0.05_eV_of_the_lowest_in_every_method": true, "energy_of_each_added_molecule_eV": {"from 1.84 to 3.69 per nm²": {"rev-vdW-DF2": -1.9, "r²SCAN+rVV10": -2.1, "optB88-vdW": -2.5, "BEEF-vdW": -1.9}}, "note": "An added molecule's energy is a small difference between two layers, which magnifies their errors several times."}, "structure_of_one_layer": {"molecules_per_nm²": 3.69, "cell_Å": [[5.187, 5.208, 0.0], [-5.229, 5.208, 0.0], [0.0, 0.0, 48.0]], "atoms_Å": ["O -0.80 6.32 1.00 held", "O -1.10 1.44 1.01 held", "O 2.88 4.85 2.70 held", "O -2.56 7.49 2.78 held", "O -4.86 5.13 2.78 held", "W 4.05 6.33 2.66 held", "W -1.08 6.26 2.66 held", "O -2.29 4.81 2.75 held", "O 0.05 7.77 3.19 held", "W -3.74 3.76 3.41 held", "W 1.56 3.66 3.41 held", "O 0.37 5.11 3.17 held", "O 2.63 7.51 3.17 held", "O 0.11 2.53 3.24 held", "O 4.07 5.95 4.96 held", "O -1.42 6.23 4.98 held", "O 1.92 3.69 5.10 held", "O -3.69 4.07 5.10 held", "O 0.40 7.39 6.67 held", "O -2.21 2.54 6.73 held", "O 0.05 4.71 6.72 held", "W -1.01 6.20 6.66 held", "W -1.07 1.10 6.66 held", "O 0.46 2.13 6.73 held", "O 2.63 5.15 7.22 held", "W 1.60 3.62 7.29 held", "W -3.71 3.69 7.29 held", "O -0.02 9.96 7.22 held", "O -2.19 7.70 7.23 held", "O -2.53 5.11 7.28 held", "O -0.68 6.24 8.86 held", "O -0.98 1.37 8.87 held", "O 1.50 8.44 9.00", "O 1.19 3.57 9.01", "O 3.12 4.64 10.52", "O -2.55 7.25 10.64", "O -4.64 5.10 10.63", "W 4.22 6.13 10.58", "W -1.03 6.15 10.59", "O -2.04 4.59 10.59", "O 0.03 7.72 11.16", "W 1.59 8.73 11.16", "W 1.59 3.57 11.16", "O 0.55 5.13 11.11", "O 2.68 7.22 11.12", "O 0.10 2.46 11.22", "O 4.19 5.71 12.75", "O -1.37 6.03 12.75", "O 2.04 3.60 12.87", "O -3.49 3.93 12.88", "O 0.05 7.72 14.43", "O -2.53 2.04 14.49", "O 0.52 5.08 14.55", "W -1.00 6.20 14.47", "W 4.21 6.19 14.46", "O 0.12 2.46 14.37", "O 3.10 4.72 15.20", "W 1.62 3.58 15.06", "W 1.61 8.79 15.06", "O 0.48 10.30 15.02", "O -2.55 7.22 14.96", "O -2.04 4.65 15.16", "O 1.41 8.30 16.73", "O 1.11 3.42 16.73", "O 4.30 6.78 16.65", "C 4.09 5.91 17.79", "C 3.66 6.76 18.99", "C 3.03 5.89 20.05", "F 3.86 4.83 20.37", "F 1.85 5.33 19.57", "C 2.69 6.68 21.35", "F 1.78 7.65 21.00", "F 3.84 7.29 21.77", "C 2.11 5.85 22.55", "F 0.95 5.26 22.13", "F 3.01 4.88 22.88", "C 1.80 6.71 23.84", "F 2.96 7.31 24.24", "F 0.90 7.68 23.51", "C 1.23 5.88 25.05", "F 0.06 5.30 24.65", "F 2.13 4.91 25.38", "C 0.94 6.75 26.33", "F 2.11 7.34 26.73", "F 0.04 7.72 26.01", "C 0.37 5.94 27.54", "F 1.25 4.97 27.90", "F -0.81 5.36 27.18", "C 0.09 6.80 28.83", "F -0.43 5.98 29.77", "F 1.23 7.34 29.30", "F -0.80 7.78 28.57", "H 3.28 5.22 17.49", "H 5.00 5.33 17.99", "H 2.92 7.50 18.66", "H 4.52 7.29 19.43", "O -0.58 6.48 16.69", "C -1.02 5.71 17.83", "C -1.53 6.65 18.93", "C -2.18 5.84 20.03", "F -1.36 4.78 20.39", "F -3.36 5.27 19.56", "C -2.51 6.67 21.31", "F -3.41 7.64 20.93", "F -1.36 7.28 21.71", "C -3.10 5.87 22.52", "F -4.27 5.29 22.12", "F -2.22 4.89 22.86", "C -3.39 6.73 23.81", "F -2.22 7.31 24.21", "F -4.28 7.72 23.48", "C -3.98 5.92 25.02", "F -5.15 5.34 24.63", "F -3.09 4.93 25.34", "C -4.25 6.77 26.31", "F -3.09 7.36 26.71", "F -5.16 7.75 26.00", "C -4.82 5.96 27.52", "F -3.93 4.98 27.86", "F -6.00 5.38 27.16", "C -5.09 6.80 28.81", "F -5.61 5.97 29.75", "F -3.95 7.33 29.30", "F -5.98 7.79 28.58", "H -1.82 5.06 17.47", "H -0.19 5.09 18.19", "H -2.28 7.35 18.53", "H -0.70 7.24 19.36", "H -0.15 2.23 16.83", "H 0.18 7.09 16.90"]}, "run_times": ["rev-vdW-DF2 relaxation of a molecule in VASP, with the learned potential PET-MAD-S choosing the steps, 2 runs (33 atoms): 599 to 876 s each on 32 vCPUs (AMD EPYC).", "single points of a molecule in VASP, in rev-vdW-DF2, optB88-vdW, BEEF-vdW (33 atoms): 692 s on 32 vCPUs (AMD EPYC).", "single points of a molecule in VASP, in r²SCAN+rVV10 (33 atoms): 335 s on 32 vCPUs (AMD EPYC).", "search over packings with the learned potential PET-MAD-S and D3, 6 runs (82 to 130 atoms): 762 to 1,746 s each on 32 vCPUs (AMD EPYC, Intel Xeon).", "rev-vdW-DF2 relaxation in VASP, with the learned potential PET-MAD-S choosing the steps, 9 runs (64 to 130 atoms): 1,172 to 4,881 s each on 32 vCPUs (AMD EPYC, Intel Xeon).", "single points in VASP, in rev-vdW-DF2, optB88-vdW, BEEF-vdW, 3 runs (64 to 130 atoms): 593 to 995 s each on 32 vCPUs (AMD EPYC).", "single points in VASP, in r²SCAN+rVV10, 3 runs (64 to 130 atoms): 817 to 1,330 s each on 32 vCPUs (AMD EPYC, Intel Xeon).", "single points in VASP, in rev-vdW-DF2, with spin, 2 runs (97 to 130 atoms): 768 to 817 s each on 32 vCPUs (AMD EPYC).", "search over packings with the learned potential PET-MAD-S and D3, 6 runs (73 to 97 atoms): 398 to 1,173 s each on 16 vCPUs (AMD EPYC)."]}